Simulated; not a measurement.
{"formula": "SrCa2InN", "space_group": "P4/mmm", "property": "magnetic ground state among collinear orders", "method": {"name": "r²SCAN+rVV10", "program": "dft", "known_error": "On metals with no moment on V to Ni or in an f shell in our tests, it told rightly whether a magnet has a net moment or is an antiferromagnet in 4 of 7, gave moments to 7 of 18 that have no magnetic order, and made weak magnets' moments several times too large. Its competing phases and elements may have used any of our builds. Put on one zero, their energies agreed within 0.13 meV per atom in nine of ten, but about one magnetic run in fifty ended in another state."}, "notes": ["The moments are spins alone, and a site's is that within a sphere whose radius is about 0.4 of its atom's shortest bond."], "caution": "Some of these results are doubtful; see the notes after them.", "structure": {"cell": {"a": 4.891, "c": 5.323}, "sites": [["Sr", "1a", 0, 0, 0], ["Ca", "2e", 0, 0.5, 0.5], ["In", "1c", 0.5, 0.5, 0], ["N", "1b", 0, 0, 0.5]], "relaxed_in": "r²SCAN+rVV10", "starting_structure": "a calculated one from the Alexandria database"}, "values": {"magnetic_order": "antiferromagnetic", "kind_of_order_is_decided_in_this_method": true, "net_moment_μB_per_formula_unit": 0.0, "site_moments_μB": {"In": [0.27, -0.27]}, "list_of_orders": [{"order": "the ground state's order (spins opposed in half of the In–In pairs at 4.90 Å and none at 5.30 Å)", "energy_meV_per_magnetic_atom": -28}, {"order": "spins opposed in all of the In–In pairs at 4.90 Å and none at 5.30 Å", "energy_meV_per_magnetic_atom": -16.1}, {"order": "spins opposed in half of the In–In pairs at 4.90 Å and all at 5.30 Å", "energy_meV_per_magnetic_atom": -13.4}, {"order": "parallel spins (0.1 μB on In)", "energy_meV_per_magnetic_atom": 0}]}, "ground_state": {"method": "r²SCAN+rVV10", "program": "dft", "energy_above_hull_meV_per_atom": 64}, "notes_on_the_results": {"notes": ["By their coarse meshes of k-points, the list's energies can be several meV off.", "Spins are opposed in half of the In–In pairs at 4.89 Å and in none at 5.32 Å. The spins form alternating (100) layers, 4.9 Å apart. Only some starts reach its moments, and DFT often gives such a metal moments that the real one lacks, so this one's may not be real.", "This is the lowest state found from seven collinear starts. The list's distances and energies, per In, are from rougher runs with fewer k-points, on the structure relaxed from parallel spins. With the two compared states relaxed and with the full k-points, this state lies 34 meV per In below parallel spins. The list leaves out further states, from +4.5 up."]}}